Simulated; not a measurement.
{"material": "amorphous Ti₀.₈Si₀.₂O₂ on GaN", "family": "amorphous insulators on GaN and silicon carbide", "design": {"channel": "GaN", "host": "Ti", "guest": "Si", "share": 0.2, "nitrogen": 0}, "what": "one cell of amorphous Ti₀.₈Si₀.₂O₂", "formula": "Ti28O70Si7", "method": "Quenched from the melt with the learned potential PET-MAD, which also gave the vibrations, and relaxed with its cell in r²SCAN (our DFT code). The gap with vibrations is from one snapshot, so its difference from the gap at rest is noisy. A gap is at Γ. It passes over one filled level for every 20 anions, and up to as many empty ones that are spread over fewer than ten atoms. The number of empty levels that are passed over is 1 in r²SCAN, 1 in HSE06, and in dielectric-dependent PBE0 1 at rest and 0 in the snapshot. So those four gaps may not all end on the same level. With no empty level passed over in each, and the same filled ones, the gaps would be 3.63, 4.90, 5.91 and 5.56 eV. Our DFT code is version 0.2.0, and VASP is version 6.6.1, in our patched build r10. PET-MAD gives forces in two ways, as the gradient of its energy and by a quicker direct prediction, which needn't agree with it. This cell was quenched with the gradient, and the glasses in the method's own check against measurements with the direct forces. The optical permittivity is from r²SCAN in VASP.", "check_against_measurements": {"summary": "Barriers for holes were compared with 18 photoemission values from three groups, mostly of simple oxides on GaN. A change of insulator within one group's values was 0.63 eV off, against 1.03 eV for predicting no change, but among the metal oxides alone it was hardly better than predicting no change. Barriers for electrons failed the same check (1.6 eV off, no better than no change), and oxynitrides, the interface's own dipole and the other properties are unchecked.", "properties": {"barrier for holes": {"bar": "missed, with an error in a change of 0.63 eV, where 0.5 was allowed and predicting no change gives 1.03", "least_change_taken_as_resolved": "0.65 eV"}}, "failed": {"barrier for electrons": "an error in a change of 1.63 eV, against a bar of 0.50 and 1.60 for predicting no change"}}, "known_limit": "Against 12 measured cases on GaN and SiC, ten of this method's conduction edges were within about 0.8 eV, as often high as low. MgO's was about 3 eV too low, and that of an oxide of Al and Ti 1.5 eV too high. So a change in the barrier for electrons between insulators was no better than predicting none.", "caveats": ["By our own rule, a cell is partly crystallised if its cations' strongest Bragg peak is over half a perfect crystal's. Glassy ones have 0.15 to 0.4 of it, and some lie between.", "The hybrid's gaps of these glasses can miss those of real films by about 2 eV either way. Silica's is 9.9 eV against a measured 8.9 (Afanas'ev and Stesmans, 2000), and MgO's barriers on GaN are 2.3 eV for holes and 0.1 for electrons, against a measured 1.2 and 2.8 (Supardan and colleagues, 2019)."], "quench_ps": 14.4, "partly_crystallised": false, "density_g_cm3": 2.764, "optical_permittivity_zz": 3.656, "gap_ev": {"r2scan": 3.736, "hse06": 4.959, "dielectric_dependent_pbe0": 5.965, "dielectric_dependent_pbe0_with_vibrations": 5.565}, "cations": {"Si": {"anions_around": 4.0, "median_bond_angstrom": 1.628}, "Ti": {"anions_around": 4.75, "median_bond_angstrom": 1.835}}, "largest_force_left_ev_angstrom": 0.049, "structure_from_learned_potential": {"lattice_angstrom": [[11.871, 0.0, 0.0], [0.0, 11.871, 0.0], [0.0, 0.0, 11.871]], "sites_fractional": [["O", 0.0707, 0.2512, 0.4994], ["Si", 0.1549, 0.1625, 0.5595], ["Ti", 0.3313, 0.9977, 0.444], ["O", 0.4828, 0.7984, 0.0786], ["Ti", 0.6817, 0.8534, 0.7618], ["Ti", 0.9377, 0.0575, 0.118], ["O", 0.9598, 0.9957, 0.9798], ["O", 0.5396, 0.3937, 0.8685], ["O", 0.4823, 0.7074, 0.2725], ["O", 0.8633, 0.2877, 0.3756], ["O", 0.2959, 0.3871, 0.0638], ["O", 0.7307, 0.9697, 0.8522], ["O", 0.9723, 0.2049, 0.103], ["Ti", 0.3077, 0.6719, 0.2694], ["O", 0.7375, 0.4651, 0.4569], ["Ti", 0.7586, 0.4661, 0.6217], ["Si", 0.7121, 0.708, 0.5192], ["Ti", 0.7138, 0.3844, 0.8957], ["Si", 0.5707, 0.7678, 0.1779], ["Ti", 0.1993, 0.5017, 0.0406], ["O", 0.4824, 0.8431, 0.4441], ["O", 0.4411, 0.602, 0.9579], ["O", 0.0605, 0.4447, 0.0518], ["O", 0.2557, 0.1263, 0.4773], ["O", 0.5854, 0.9869, 0.675], ["Ti", 0.6768, 0.0159, 0.1787], ["Ti", 0.8942, 0.6613, 0.8513], ["O", 0.6295, 0.375, 0.6338], ["O", 0.3712, 0.6336, 0.4289], ["Ti", 0.7632, 0.5674, 0.1002], ["O", 0.4706, 0.1925, 0.6979], ["O", 0.9299, 0.9548, 0.7152], ["O", 0.8788, 0.1322, 0.582], ["O", 0.1472, 0.9623, 0.8345], ["O", 0.0025, 0.5779, 0.7741], ["Ti", 0.2842, 0.9736, 0.894], ["O", 0.883, 0.3785, 0.608], ["Ti", 0.2973, 0.8336, 0.6731], ["Ti", 0.1496, 0.607, 0.7602], ["O", 0.3859, 0.7251, 0.6298], ["O", 0.3431, 0.3405, 0.8376], ["O", 0.2651, 0.8949, 0.5363], ["O", 0.661, 0.675, 0.1403], ["Ti", 0.9993, 0.9234, 0.8516], ["Ti", 0.5802, 0.9453, 0.5181], ["O", 0.5944, 0.6527, 0.4684], ["O", 0.5707, 0.7895, 0.8405], ["O", 0.227, 0.5467, 0.8889], ["O", 0.633, 0.8728, 0.2355], ["Ti", 0.225, 0.2421, 0.82], ["O", 0.4291, 0.5471, 0.7306], ["O", 0.7875, 0.7498, 0.7873], ["O", 0.5395, 0.2561, 0.4514], ["O", 0.3393, 0.8231, 0.8683], ["O", 0.9905, 0.7765, 0.8849], ["Ti", 0.5047, 0.3116, 0.5857], ["O", 0.7567, 0.4812, 0.7857], ["Ti", 0.5452, 0.2556, 0.2995], ["Ti", 0.8172, 0.9107, 0.3815], ["O", 0.4068, 0.4247, 0.5514], ["O", 0.3122, 0.0011, 0.2918], ["O", 0.5158, 0.074, 0.8636], ["Ti", 0.9917, 0.3141, 0.9977], ["O", 0.651, 0.2273, 0.8989], ["O", 0.0947, 0.2704, 0.8922], ["O", 0.8391, 0.9794, 0.2393], ["O", 0.647, 0.3577, 0.2605], ["O", 0.7742, 0.0894, 0.0682], ["O", 0.6996, 0.9891, 0.4359], ["O", 0.2032, 0.2199, 0.6731], ["Si", 0.3497, 0.2729, 0.1182], ["Ti", 0.4572, 0.7516, 0.9354], ["Ti", 0.7756, 0.4071, 0.3287], ["O", 0.8581, 0.3339, 0.9339], ["O", 0.5906, 1.0, 0.054], ["O", 0.4103, 0.2957, 0.2374], ["O", 0.6015, 0.122, 0.2538], ["O", 0.4685, 0.0456, 0.4998], ["O", 0.1736, 0.7507, 0.7212], ["O", 0.8306, 0.5069, 0.2217], ["O", 0.252, 0.1799, 0.1335], ["O", 0.6881, 0.4611, 0.0241], ["O", 0.6686, 0.816, 0.5963], ["Ti", 0.223, 0.0332, 0.1715], ["Si", 0.4855, 0.7111, 0.4146], ["Si", 0.9523, 0.0172, 0.5958], ["Ti", 0.3572, 0.565, 0.5917], ["O", 0.2351, 0.7847, 0.2868], ["O", 0.2684, 0.961, 0.0437], ["O", 0.2371, 0.5944, 0.1554], ["O", 0.9232, 0.9397, 0.4858], ["O", 0.3672, 0.9808, 0.7269], ["O", 0.0721, 0.0166, 0.1869], ["Ti", 0.9197, 0.2645, 0.5145], ["Si", 0.481, 0.0572, 0.7309], ["O", 0.7759, 0.6206, 0.5983], ["O", 0.4485, 0.237, 0.0287], ["Ti", 0.4127, 0.4855, 0.8611], ["O", 0.0844, 0.0503, 0.5934], ["Ti", 0.4835, 0.2409, 0.8822], ["Ti", 0.671, 0.072, 0.9463], ["O", 0.781, 0.763, 0.4137], ["O", 0.8585, 0.6182, 0.9919], ["O", 0.2151, 0.5414, 0.6351], ["O", 0.3056, 0.131, 0.8826]]}, "structure_after_r2scan": {"lattice_angstrom": [[11.533, -0.237, -0.191], [-0.237, 11.777, 0.391], [-0.191, 0.391, 11.772]], "sites_fractional": [["O", 0.0482, 0.2597, 0.4831], ["Si", 0.1489, 0.1833, 0.5447], ["Ti", 0.3267, 0.0262, 0.4379], ["O", 0.4838, 0.7925, 0.0838], ["Ti", 0.6913, 0.8646, 0.7731], ["Ti", 0.9475, 0.0167, 0.1098], ["O", 0.9414, 0.9271, 0.9872], ["O", 0.5334, 0.3943, 0.8761], ["O", 0.5049, 0.6984, 0.2811], ["O", 0.8223, 0.2991, 0.387], ["O", 0.2969, 0.3774, 0.0616], ["O", 0.7275, 0.9834, 0.8574], ["O", 0.9952, 0.1638, 0.0785], ["Ti", 0.3225, 0.6825, 0.2524], ["O", 0.7659, 0.5066, 0.4742], ["Ti", 0.7687, 0.4677, 0.6328], ["Si", 0.7149, 0.7119, 0.5461], ["Ti", 0.7062, 0.3822, 0.9129], ["Si", 0.5858, 0.7669, 0.1793], ["Ti", 0.1989, 0.4939, 0.0453], ["O", 0.5018, 0.8452, 0.4393], ["O", 0.4384, 0.5998, 0.9644], ["O", 0.0606, 0.4228, 0.0596], ["O", 0.2458, 0.1531, 0.4583], ["O", 0.5836, 0.9895, 0.6779], ["Ti", 0.6833, 0.0296, 0.1864], ["Ti", 0.8718, 0.6287, 0.8249], ["O", 0.6298, 0.3903, 0.6386], ["O", 0.3632, 0.6473, 0.4234], ["Ti", 0.7683, 0.5663, 0.0978], ["O", 0.4693, 0.1976, 0.694], ["O", 0.9302, 0.942, 0.7162], ["O", 0.8687, 0.1203, 0.5825], ["O", 0.1311, 0.9409, 0.8494], ["O", 0.9853, 0.5542, 0.7489], ["Ti", 0.2799, 0.9689, 0.8814], ["O", 0.8753, 0.3599, 0.6307], ["Ti", 0.2879, 0.8397, 0.6546], ["Ti", 0.1248, 0.623, 0.7702], ["O", 0.3825, 0.7345, 0.6223], ["O", 0.3342, 0.3451, 0.8307], ["O", 0.2578, 0.9054, 0.5123], ["O", 0.676, 0.6819, 0.1331], ["Ti", 0.9832, 0.8719, 0.8543], ["Ti", 0.5859, 0.9511, 0.5179], ["O", 0.5902, 0.6505, 0.5022], ["O", 0.5795, 0.7868, 0.8487], ["O", 0.2157, 0.5495, 0.8944], ["O", 0.6484, 0.8738, 0.2359], ["Ti", 0.2103, 0.2511, 0.7995], ["O", 0.4399, 0.5569, 0.7335], ["O", 0.8152, 0.7765, 0.8176], ["O", 0.5395, 0.2686, 0.4552], ["O", 0.3367, 0.8184, 0.8577], ["O", 0.0218, 0.7198, 0.8625], ["Ti", 0.4981, 0.3252, 0.5834], ["O", 0.7632, 0.489, 0.803], ["Ti", 0.5554, 0.2711, 0.3021], ["Ti", 0.8233, 0.9075, 0.3868], ["O", 0.3968, 0.4343, 0.5536], ["O", 0.3358, 0.0116, 0.2894], ["O", 0.5001, 0.0651, 0.8631], ["Ti", 0.994, 0.2956, 0.993], ["O", 0.6394, 0.2269, 0.898], ["O", 0.0778, 0.2766, 0.868], ["O", 0.8535, 0.9743, 0.2425], ["O", 0.6289, 0.4093, 0.2795], ["O", 0.7804, 0.0805, 0.065], ["O", 0.7075, 0.9932, 0.4282], ["O", 0.2057, 0.2531, 0.6472], ["Si", 0.3437, 0.2554, 0.1159], ["Ti", 0.4554, 0.7514, 0.9373], ["Ti", 0.771, 0.4394, 0.3432], ["O", 0.8473, 0.3195, 0.9514], ["O", 0.5775, 0.0184, 0.0711], ["O", 0.4121, 0.2762, 0.2351], ["O", 0.6333, 0.1539, 0.253], ["O", 0.4733, 0.0531, 0.497], ["O", 0.1565, 0.7623, 0.6924], ["O", 0.8463, 0.5182, 0.2261], ["O", 0.2443, 0.1565, 0.1263], ["O", 0.6832, 0.4485, 0.043], ["O", 0.6785, 0.8262, 0.6096], ["Ti", 0.2395, 0.9995, 0.1644], ["Si", 0.492, 0.7116, 0.4216], ["Si", 0.9568, 0.015, 0.5997], ["Ti", 0.348, 0.575, 0.5998], ["O", 0.2662, 0.8081, 0.2294], ["O", 0.2967, 0.9562, 0.032], ["O", 0.2447, 0.587, 0.1597], ["O", 0.9377, 0.9414, 0.4874], ["O", 0.3542, 0.9871, 0.7117], ["O", 0.0851, 0.9731, 0.178], ["Ti", 0.8981, 0.263, 0.521], ["Si", 0.4772, 0.0588, 0.725], ["O", 0.7834, 0.6346, 0.6423], ["O", 0.4394, 0.2226, 0.025], ["Ti", 0.4088, 0.4891, 0.8637], ["O", 0.0891, 0.0668, 0.6033], ["Ti", 0.4654, 0.2363, 0.8777], ["Ti", 0.6625, 0.0754, 0.9515], ["O", 0.783, 0.7589, 0.4327], ["O", 0.8597, 0.6004, 0.9786], ["O", 0.2108, 0.5508, 0.6564], ["O", 0.2902, 0.1337, 0.8601]]}, "run_times": ["r²SCAN and HSE06 on the channel's crystal in our DFT code (4 atoms): 11 s on 16 vCPUs (Intel Xeon).", "melt and quench of the insulator on the channel with PET-MAD, 10 runs (282 atoms): 708 to 1,618 s each on 16 vCPUs (AMD EPYC, Intel Xeon).", "r²SCAN relaxation of the stack in our DFT code, 10 runs (372 atoms): 332 to 1,210 s each on 16 vCPUs (AMD EPYC, Intel Xeon).", "melt, quench and vibrations of the glass with PET-MAD, on its energy's gradient, 6 runs (105 atoms): 3,309 to 5,382 s each on 4 vCPUs (AMD EPYC, Intel Xeon).", "r²SCAN relaxation of the glass in our DFT code, 6 runs (105 atoms): 160 to 700 s each on 16 vCPUs (AMD EPYC).", "levels of the glass in our DFT code, once with HSE06 and twice with dielectric-dependent PBE0, 6 runs (105 atoms): 289 to 649 s each on 16 vCPUs (AMD EPYC, Intel Xeon)."]}